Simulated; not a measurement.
{"formula": "AgSbO3", "space_group": "Fd-3m", "property": "an insulator's quasiparticle gap, as photoemission measures it", "method": {"name": "G₀W₀, starting from the crystal as relaxed in r²SCAN", "program": "dft", "settings": {"start": "r²SCAN"}, "as_run": ["G₀W₀ from r²SCAN, by the DFT code, on the structure that r²SCAN relaxed in the DFT code, with the screening's full dependence on frequency and without spin–orbit coupling or phonons."], "by_quantity": ["band gap, least direct gap: G₀W₀ from r²SCAN"], "in_general": "One step of many-body perturbation theory corrects a starting functional's band edges for screened exchange and correlation. Excitons, phonons and spin–orbit coupling, which usually lower absorption edges, are left out. Started from r²SCAN it averaged 0.1 eV above 24 simple solids' measured gaps, and started from HSE06 0.3, scattering by 0.2. Those tests extrapolated the basis, where this calculation takes the DFT code's correction for it, and their errors needn't hold where compact d or f levels form a band edge. The DFT code calculates the quasiparticle levels. Our own scripts extrapolate them in k-points, apply the DFT code's correction for the incomplete basis, interpolate the corrections onto the crystal's denser bands, and for heavy atoms may estimate spin–orbit coupling from its effect in r²SCAN."}, "notes": ["G₀W₀ from r²SCAN, by the DFT code, on the structure that r²SCAN relaxed in the DFT code, with the screening's full dependence on frequency and without spin–orbit coupling or phonons."], "caution": "Some of these results are doubtful; see the notes after them.", "values": {"band_gap_by_G₀W₀_from_r²SCAN_in_eV": 2.71, "least_direct_gap_by_G₀W₀_from_r²SCAN_in_eV": 2.74, "excess_of_the_least_direct_gap_over_the_band_gap_by_G₀W₀_from_r²SCAN_in_eV": 0.03}, "structure": {"origin_choice": 2, "cell": {"a": 10.285}, "sites": [["Ag", "16c", 0, 0, 0], ["Sb", "16d", 0.5, 0.5, 0.5], ["O", "48f", 0.4257, 0.125, 0.125]], "relaxed_in": "r²SCAN", "starting_structure": "a measured one from the Crystallography Open Database"}, "notes_on_the_results": {"notes": ["Band gap by G₀W₀: 2.71 eV, indirect, from L to Γ. The least direct gap is 2.74 eV, at Γ. Other k-points, in another valley or along a flat band, lie so near an edge in energy that whether the gap is direct is too close to tell. Taken at face value, the valence band is 0.01 eV lower at a point near k = (0.25, 0.25, 0.25) than at L. In r²SCAN the valence-band top is at Γ, where G₀W₀'s band is too near its own top to tell which is higher. Here k is in the reciprocal axes of the conventional cell.", "In r²SCAN, G₀W₀'s two edge states lie 0.95 eV apart. With bare exact exchange in place of r²SCAN's exchange and correlation they would lie 10.4 eV apart, so screening takes back 7.7 eV. The quasiparticles' weights Z are 0.76 at the top and 0.83 at the bottom.", "Convergence: 64 k-points, with the screening and the empty bands cut off at 100 eV, give an unconverged 2.17 eV between the final edge states. Extrapolating the mesh, from 16 and 64 points, changes that by −0.01 eV. The DFT code's own correction for the incomplete basis, taken from two further runs on that finer mesh, one without it and one with it and with the program's own choice of bands and screening cutoff, changes those states' separation by +0.54 eV. The numerical error is about ±0.25 eV, mostly from the basis. That error's share from the basis isn't measured for this crystal, but is taken as 40% of the correction, and at least 0.25 eV.", "G₀W₀ more than doubles r²SCAN's gap, so it depends more than usual on that start. In our tests on 14 such crystals (with an extrapolated basis), a start from HSE06 gave 0.1 to 1.3 eV more, with a median of 0.45. The compact d levels of Ag converge very slowly with the basis in GW, so where they form a band edge, the gap rests on the DFT code's correction for that basis, and may be off by a few tenths of an eV. Spin–orbit coupling narrows r²SCAN's gap by 0.13 eV. Its effect varies with k, and applied point by point it would leave G₀W₀ with about 2.61 eV."], "on_the_method": {"caveats": ["The compact d levels of Ag converge very slowly with the basis in GW, so where they form a band edge, the gap rests on the DFT code's correction for that basis, and may be off by a few tenths of an eV.", "The numerical error is about ±0.25 eV, mostly from the basis. That error's share from the basis isn't measured for this crystal, but is taken as 40% of the correction, and at least 0.25 eV.", "G₀W₀ more than doubles r²SCAN's gap, so it depends more than usual on that start. In our tests on 14 such crystals (with an extrapolated basis), a start from HSE06 gave 0.1 to 1.3 eV more, with a median of 0.45."], "uncertainty_of_the_calculation": {"band gap": "0.25 eV"}}}, "run_times": {"this_calculation": ["G₀W₀@r²SCAN quasiparticle energies with their ground state (20 atoms, 16 k-points, 722 bands, 100 eV screening cutoff): 15 s on 4 vCPUs (AMD EPYC).", "G₀W₀@r²SCAN quasiparticle energies with their ground state (20 atoms, 4×4×4 k-mesh, 722 bands, 100 eV screening cutoff): 21 s on 16 vCPUs (AMD EPYC).", "G₀W₀@r²SCAN quasiparticle energies without the basis correction, with their ground state (20 atoms, 4×4×4 k-mesh, 722 bands, 100 eV screening cutoff): 24 s on 16 vCPUs (Intel Xeon).", "G₀W₀@r²SCAN quasiparticle energies with the basis correction, with their ground state (20 atoms, 4×4×4 k-mesh, 475 bands, 100 eV screening cutoff): 27 s on 16 vCPUs (Intel Xeon).", "r²SCAN single point with band energies (20 atoms, 5×5×5 k-mesh, bands at 3 k-points): 5 s on 4 vCPUs (AMD EPYC 9R45).", "r²SCAN+SOC single point with band energies (20 atoms, 4×4×4 k-mesh, with a search for the band edges over many further k-points): 9 s on 16 vCPUs (AMD EPYC).", "Together these used 23 vCPU-minutes."]}}